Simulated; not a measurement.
{"formula": "Fe7C3", "space_group": "Pnma", "property": "the thermal expansion, the Grüneisen parameter, and the volume and bulk modulus when warm", "method": {"name": "quasi-harmonic phonons, starting from the crystal as relaxed in r²SCAN", "program": "The DFT code; the learned potential PET-OMat", "settings": {"functional": "r2SCAN", "axes": false}, "run_in": "r²SCAN", "by_quantity": ["bulk modulus: r²SCAN, Reuss's bound at 300 K", "Grüneisen parameter: r²SCAN, quasi-harmonic to first order, at 300 K", "heat capacity: r²SCAN, quasi-harmonic to first order, at constant pressure, with the electrons' part, if any, at 300 K", "linear thermal expansion: r²SCAN, quasi-harmonic to first order, at 300 K; a mean over directions", "mean linear thermal expansion: r²SCAN, quasi-harmonic to first order; a mean over directions"], "in_general": "Phonons at a few wavevectors are calculated with the crystal pulled and pushed, after relaxing it in the chosen functional. Grüneisen's relation gives the expansion, at the volume of 0 K. Further anharmonicity and magnetic disorder are left out. For 50 simple crystals at 300 K, PBEsol and r²SCAN were typically 5–10% off measurement, and one time in ten a quarter off (Adachi, 2009; Corruccini and Gniewek, 1961; others). The DFT code gives the forces and stresses. Our own scripts take the compliance and the phonons by finite differences, and sum over the modes. Learned potentials, on structures that they relaxed, usually guide the choice of wavevectors and swelling.", "caveats": ["Learned potentials only chose its wavevectors and screened its stability.", "Here the full approximation takes each frequency as a straight line in the strain. In our test on seven cubic crystals, a fifth to a third of its rise over the first-order value came from that simplification.", "This first-order formula was chosen here over the full quasi-harmonic one because it matched measured expansions better, and this crystal may have been among those compared."]}, "structure": {"cell": {"a": 4.502, "b": 6.856, "c": 11.815}, "sites": [["Fe", "4c", 0.0767, 0.25, 0.1271], ["Fe", "4c", 0.2521, 0.25, 0.9164], ["Fe", "4c", 0.2543, 0.25, 0.7042], ["Fe", "8d", 0.0727, 0.066, 0.3109], ["Fe", "8d", 0.25, 0.5657, 0.0208], ["C", "4c", 0.472, 0.25, 0.0633], ["C", "8d", 0.0305, 0.0274, 0.8447]], "relaxed_in": "r²SCAN", "starting_structure": "a calculated one from the Materials Project"}, "values": {"mean_linear_thermal_expansion_at_300_K_by_r²SCAN_in_10⁻⁶/K": 10.9, "mean_linear_thermal_expansion_from_300_to_1000_K_by_r²SCAN_in_10⁻⁶/K": 12.2, "mean_Grüneisen_parameter_at_300_K_by_r²SCAN": 1.99, "thermal_pressure_coefficient_at_300_K_by_r²SCAN_in_MPa/K": 7.63, "Reuss_bulk_modulus_at_300_K_by_r²SCAN_in_GPa": "226.9 (and 242.6 at 0 K without vibrations)", "heat_capacity_at_constant_pressure_at_300_K_by_r²SCAN_in_J/(K·mol_of_atoms)": 21.6, "volume_at_300_K_with_vibrations_by_r²SCAN_in_Å³_per_atom": "9.24 (and 9.12 without them)", "mean_linear_thermal_expansion_at_300_K_in_the_full_quasi-harmonic_approximation_by_r²SCAN_in_10⁻⁶/K": 11.6, "share_of_the_positive_part_of_the_expansion_at_300_K_that_modes_with_a_negative_Grüneisen_parameter_cancel_by_r²SCAN_in_%": 0}, "notes_on_the_results": {"notes": ["Thermal expansion, quasi-harmonic to first order, in the DFT code with r²SCAN. The phonons are frozen waves at one special wavevector, in a supercell of 80 atoms, with the crystal pulled and pushed by up to 0.8%. The wavevectors were chosen by the learned potential PET-OMat, which gives 9.2 × 10⁻⁶/K for the mean coefficient, on a structure that the potential relaxed and DFT didn't. In our tests on smaller cells such a set typically missed a denser one's mean coefficient by 1%, and one time in ten by 4%.", "At 300 K the mean linear coefficient is 10.9 × 10⁻⁶/K. The mean coefficient is 5.4 at 100 K, 9.3 at 200 K, 11.6 at 400 K, 12.0 at 500 K, 12.4 at 700 K, 12.6 at 1000 K and 12.7 at 1300 K, and averages 12.2 from 300 to 1000 K. The modes and the stiffness are kept as at 0 K, so a real crystal's coefficient usually rises further when hot.", "At 300 K the coefficient is the mean Grüneisen parameter, 1.99, times the heat capacity, 3.83 J/(K cm³), over three times the bulk modulus, 234.0 GPa by Reuss's bound, all at the volume that zero-point motion gives at 0 K. The first two multiply to the thermal pressure coefficient, by which the pressure rises at fixed volume: 7.63 MPa/K. The full quasi-harmonic approximation, which lets the crystal soften as it swells, gives 11.6 × 10⁻⁶/K, which is no surer. Here the full approximation takes each frequency as a straight line in the strain. In our test on seven cubic crystals, a fifth to a third of its rise over the first-order value came from that simplification.", "The lowest third of the modes, at 145 cm⁻¹ on average and with 94% of their kinetic energy on Fe, have a Grüneisen parameter of 2.42, and add 4.9 × 10⁻⁶/K to the mean coefficient. For the middle third (255 cm⁻¹, 95% on Fe) those are 1.73 and 3.3, and for the highest (466 cm⁻¹, 78% on C) 1.85 and 2.7. In our test, a finer set of wavevectors typically moved such a parameter by under 0.1, but by up to 0.4, and a frequency by up to 6%. No mode at these wavevectors has a negative Grüneisen parameter.", "Zero-point motion changes the static crystal's volume by +0.73%, and warming to 300 K by a further +0.60%, which makes 9.24 Å³ per atom. That takes the bulk modulus from the static crystal's 242.6 GPa to 226.9. The heat capacity at 300 K is 21.2 J/(K·mol of atoms) at constant volume, and 21.6 at constant pressure. Of each, 0.3 is the electrons'.", "The calculated modes' frequencies follow, in cm⁻¹ at the volume of 0 K, with each one's Grüneisen parameter under an even pressure in brackets. At q = (0, 0, 1/2): 2 × 43 (3.58), 2 × 45 (2.69), 2 × 82 (4.96), 2 × 92 (2.89), 2 × 102 (3.46), 2 × 124 (2.59), 2 × 134 (2.66), 2 × 137 (2.21), 2 × 152 (1.93), 2 × 156 (1.66), 2 × 158 (2.74), 2 × 161 (2.17), 2 × 167 (1.95), 2 × 176 (1.48), 2 × 185 (1.81), 2 × 189 (1.42), 2 × 191 (1.73), 2 × 201 (2.09), 2 × 205 (1.82), 2 × 208 (2.13), 2 × 210 (1.67), 2 × 217 (1.80), 2 × 221 (1.74), 2 × 228 (1.82), 2 × 228 (1.74), 2 × 232 (1.64), 2 × 239 (1.65), 2 × 242 (1.66), 2 × 247 (1.63), 2 × 250 (1.51), 2 × 253 (1.78), 2 × 254 (1.74), 2 × 265 (1.61), 2 × 269 (1.84), 2 × 277 (1.74), 2 × 281 (1.81), 2 × 290 (1.90), 2 × 296 (1.83), 2 × 302 (1.74), 2 × 305 (1.69), 2 × 310 (1.89), 2 × 331 (1.81), 2 × 381 (2.25), 2 × 395 (2.03), 2 × 402 (2.05), 2 × 410 (1.87), 2 × 413 (2.08), 2 × 418 (1.96), 2 × 459 (1.70), 2 × 464 (2.00), 2 × 477 (1.69), 2 × 478 (1.67), 2 × 480 (1.99), 2 × 487 (2.12), 2 × 560 (1.59), 2 × 563 (1.68), 2 × 569 (1.65), 2 × 570 (1.66), 2 × 579 (1.49), 2 × 582 (1.50). Here q is in the reciprocal axes of the conventional cell.", "In DFT the crystal is stable at the wavevectors that were calculated, near the volume that zero-point motion gives it, and hasn't been tested elsewhere. The electrons are smeared by 0.25 eV, which can hide an instability that comes from states near the Fermi level. The crystal is stable throughout the zone in the learned potential PET-OMat, on a structure that the potential relaxed and DFT didn't. Left out are defects, melting and other changes of phase, and any anharmonicity beyond the modes' shift with strain. The spins keep their order at 0 K, so what its loss does to the volume, which makes Invar and other magnets shrink, is left out too."], "on_the_method": {"caveats": ["The wavevectors were chosen by the learned potential PET-OMat, which gives 9.2 × 10⁻⁶/K for the mean coefficient, on a structure that the potential relaxed and DFT didn't. In our tests on smaller cells such a set typically missed a denser one's mean coefficient by 1%, and one time in ten by 4%.", "For the middle third (255 cm⁻¹, 95% on Fe) those are 1.73 and 3.3, and for the highest (466 cm⁻¹, 78% on C) 1.85 and 2.7. In our test, a finer set of wavevectors typically moved such a parameter by under 0.1, but by up to 0.4, and a frequency by up to 6%."]}}, "run_times": {"this_calculation": ["The learned potential PET-OMat, relaxation, and quasi-harmonic phonons in supercells (40-atom unit cell): 1.7 min on 16 vCPUs (Intel Xeon).", "r²SCAN single point, 78 runs (spin-polarised): from 59 s (40 atoms, 96 k-points) to 16 min (80 atoms, 40 k-points) on 16 vCPUs, summing to 5.6 h.", "Together these used 90 vCPU-hours."]}}